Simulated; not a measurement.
{"formula": "Fe2NiPt9", "space_group": "P4/mmm", "property": "magnetic ground state among collinear orders", "method": {"name": "r²SCAN", "program": "dft", "known_error": "On metals of V to Ni other than oxides and halides in our tests, it told rightly whether a magnet has a net moment or is an antiferromagnet in 82 of 96, made strong magnets' net moments 14% too large on average, and gave moments to 13 of 22 that have no magnetic order. Its competing phases and elements may have used any of our builds. Put on one zero, their energies agreed within 0.13 meV per atom in nine of ten, but about one magnetic run in fifty ended in another state."}, "notes": ["The moments are spins alone, and a site's is that within a sphere whose radius is about 0.4 of its atom's shortest bond.", "A label such as Pt1 counts that element's sites, in the structure's order.", "The values with spin–orbit coupling rest on a further run, with no atom moved and the spins started along c. All the others leave it out.", "Moments that are too large can reverse the polarisation's sign, as they do in iron.", "r²SCAN puts the magnetic metals Cr, Fe and Co too low in energy beside many of their compounds, so one that has been made can seem unstable, most of all where that element is among its competing phases.", "In our tests r²SCAN made most magnetic metals' net moments too large, a few by over half. A weak moment can be several times too large, and even a large one may not be real."], "caution": "Some of these results are doubtful; see the notes after them.", "structure": {"cell": {"a": 3.88, "c": 11.592}, "sites": [["Fe", "2g", 0, 0, 0.3285], ["Ni", "1a", 0, 0, 0], ["Pt", "1c", 0.5, 0.5, 0], ["Pt", "2e", 0, 0.5, 0.5], ["Pt", "2h", 0.5, 0.5, 0.3334], ["Pt", "4i", 0, 0.5, 0.167]], "relaxed_in": "r²SCAN", "starting_structure": "a calculated one from the Alexandria database"}, "values": {"magnetic_order": "ferromagnetic", "kind_of_order_is_decided_in_this_method": true, "net_moment_μB_per_formula_unit": 10.77, "magnetisation_T": 0.72, "site_moments_μB": {"Fe": 3.53, "Ni": 0.86, "Pt1": 0.32, "Pt2": 0.39, "Pt3": 0.38, "Pt4": 0.35}, "spin_polarisation_at_fermi_level_percent": -12, "with_spin_orbit": {"sizes_of_spin_moments_μB": {"Fe": 3.53, "Ni": 0.88, "Pt": 0.35}, "net_spin_moment_μB_per_formula_unit": 10.69}, "without_it_on_the_same_k_points": {"sizes_of_spin_moments_μB": {"Fe": 3.55, "Ni": 0.92, "Pt": 0.36}, "net_spin_moment_μB_per_formula_unit": 10.86}, "list_of_orders": [{"order": "parallel spins", "energy_meV_per_magnetic_atom": 0}, {"order": "spins opposed in none of the Fe–Fe pairs at 3.88 Å, all at 3.98 Å and none at 7.63 Å", "energy_meV_per_magnetic_atom": 24}, {"order": "spins opposed in half of the Fe–Fe pairs at 3.88 Å, all at 3.98 Å and none at 7.63 Å", "energy_meV_per_magnetic_atom": 27}, {"order": "spins opposed in half of the Fe–Fe pairs at 3.88 Å, none at 3.98 Å and none at 7.63 Å", "energy_meV_per_magnetic_atom": 29}, {"order": "spins opposed in all of the Fe–Fe pairs at 3.88 Å, none at 3.98 Å and all at 7.63 Å", "energy_meV_per_magnetic_atom": 69}]}, "ground_state": {"method": "r²SCAN", "program": "dft", "energy_above_hull_meV_per_atom": 13}, "notes_on_the_results": {"notes": ["By their coarse meshes of k-points, the list's energies can be several meV off.", "The polarisation is averaged over about 0.1 eV, and is negative since it favours the minority spin.", "This is the lowest state found from 15 collinear starts. The list's distances and energies, per Fe or Ni atom, are from rougher runs with fewer k-points, on the structure relaxed from parallel spins. With the two compared states relaxed and with the full k-points, the best other state lies 19.6 meV per Fe or Ni atom higher. The list leaves out further states, from +41 up."]}}